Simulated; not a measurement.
{"formula": "MgIn12Ga7", "space_group": "R-3", "property": "plasma frequency and Fermi velocity", "method": {"name": "r²SCAN", "program": "The DFT code and BoltzTraP2 26.3.1", "known_error": "In our tests on 28 metals, its plasma frequencies missed the measured ones by 13% in the median and were mostly too high, most of all in the magnets Fe and FeSn, at 1.7 and 2.6 times the measured."}, "notes": ["BoltzTraP2 interpolated the bands from 16448 irreducible k-points. The sums over the Fermi surface are at 300 K, without spin–orbit coupling. The plasma frequency is Drude's, unscreened. All electrons are taken to have one mean free path λ, which isn't calculated. Correlations that make electrons heavier are left out."], "caution": "The crystal's structure or ground state is in some doubt; see the notes after the results.", "values": {"plasma_frequency_eV": 5.56, "rms_fermi_velocity_1e5_m_per_s": 8.47, "resistivity_times_mean_free_path_1e-16_ohm_m2": 14.4, "lowest_plasma_frequency_eV": 5.36, "highest_plasma_frequency_eV": 5.65, "resistivity_times_mean_free_path_along_best_axis_1e-16_ohm_m2": 14.1, "resistivity_times_mean_free_path_along_worst_axis_1e-16_ohm_m2": 15.3}, "structure": {"cell": {"a": 15.227, "c": 7.019}, "sites": [["Mg", "3a", 0, 0, 0], ["In", "18f", 0.0741, 0.2292, 0.8828], ["In", "18f", 0.04, 0.6151, 0.1205], ["Ga", "3b", 0, 0, 0.5], ["Ga", "18f", 0.0482, 0.1641, 0.2869]], "relaxed_in": "r²SCAN", "starting_structure": "a calculated one from the Alexandria database"}, "ground_state": {"method": "r²SCAN", "program": "dft", "energy_above_hull_meV_per_atom": 60, "magnetic_order": "none"}, "notes_on_the_results": {"notes": ["The plasma frequency is 5.65 eV in the ab plane and 5.36 along c, with a root mean square of 5.56. On their own k-mesh, these sums have 0.39 states per eV and atom at the Fermi level.", "The resistivity times λ is 14.1 × 10⁻¹⁶ Ω m² in the ab plane and 15.3 along c, with a harmonic mean of 14.4.", "The remaining notes are on the crystal's structure and ground state.", "The crystal's relaxation moved far from the starting structure."]}, "run_times": {"this_property": ["r²SCAN single point with band energies, 27 runs (20 atoms, 112 k-points): from 14 s (bands at 32 k-points) to 5.0 min (bands at 1,495 k-points) on 16 vCPUs, summing to 80 min.", "BoltzTraP2, band interpolation and Boltzmann transport, 5 runs (20 atoms, 10 bands): from 10 s (86 irreducible k-points) to 39 s (1,853 irreducible k-points) on 4 vCPUs (Intel Xeon), summing to 93 s.", "BoltzTraP2, band interpolation and Boltzmann transport, 2 runs (20 atoms, 10 bands): 96 s (5,748 irreducible k-points) and 20 min (16,448 irreducible k-points) on 32 vCPUs (Intel Xeon).", "Together these used 33 vCPU-hours."]}}